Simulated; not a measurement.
{"formula": "NaF", "space_group": "Fm-3m", "property": "the gap and the moments in a hybrid functional", "method": {"name": "a hybrid functional, starting from the crystal as relaxed in r²SCAN", "program": "dft", "settings": {"hybrid": "B3LYP"}, "run_in": "B3LYP", "as_run": ["The DFT code calculated the crystal as relaxed in r²SCAN, with no atom moved, in B3LYP, which has 20% exact exchange at every range, with parameters fitted to molecules."], "in_general": "Bands and any moments are made self-consistent in the hybrid from the ground state's magnetic order, with atoms held and without spin–orbit coupling. The less a crystal screens, the more exact exchange it needs. In our tests against 125 nonmagnetic solids' measured gaps, HSE06 was mostly nearer where PBE0 gave under 5 eV, which averaged 0.5 too wide. PBE0 was nearer above. Beyond 6.5 eV both fell short. The DFT code gives the levels and the moments, and our own scripts find the band edges among them."}, "notes": ["The DFT code calculated the crystal as relaxed in r²SCAN, with no atom moved, in B3LYP, which has 20% exact exchange at every range, with parameters fitted to molecules."], "structure": {"cell": {"a": 4.594}, "sites": [["Na", "4a", 0, 0, 0], ["F", "4b", 0.5, 0.5, 0.5]], "relaxed_in": "r²SCAN", "starting_structure": "a measured one from the Crystallography Open Database"}, "values": {"band_gap_by_B3LYP_in_eV": 8.85}, "notes_on_the_results": {"notes": ["Band gap (B3LYP): 8.85 eV, direct, at Γ. r²SCAN's own gap is 7.28 eV, and direct."]}, "run_times": {"this_calculation": ["B3LYP single point (2 atoms, 6×6×6 k-mesh): 2 s on 16 vCPUs (Intel Xeon)."]}}